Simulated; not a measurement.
{"series": "Ions by the loss of Cp from SiCpX2, in the gas", "what_changes": "the ligand X", "about": "These values are gathered from the members' own records, and the series may have further members that aren't given here. A pair of members is compared in the methods that have both. The methods disagree on it if two put it in opposite orders, each by more than any stated margin, and it's otherwise too close to tell if one is within that margin. Signs are counted likewise. A percentage is null where the mean size is within the margin. Agreement between methods doesn't show that they're right.", "quantities": [{"quantity": "the threshold at 0 K of dissociative attachment, with the electron on what is lost, in eV", "methods_and_checks": ["A threshold is the least energy that an electron has to bring for the parts at rest, with no barrier or resonance calculated, and a negative one means that the step gives out energy. Single points in PySCF, in a triple-zeta basis with diffuse functions (quadruple zeta for CCSD(T)), on ωB97X-D3(BJ) structures, with a shared spin–orbit shift and, unless the value is vertical, zero-point energy. A member may never have been made. Each ion has the lowest form that any start reached. Other isomers weren't searched for, and may lie lower. Thresholds of attachment aren't checked against measurements."], "members": [{"member": "e⁻ + SiCpH2 → SiH2 + Cp⁻ (X = H)", "ωB97M-V": 0.11, "PBE0-D3(BJ)": 0.48, "r²SCAN-D4": 0.56, "B2GP-PLYP-D3(BJ)": 0.29, "CCSD(T)": 0.23}, {"member": "e⁻ + SiCpMe2 → SiMe2 + Cp⁻ (X = Me)", "ωB97M-V": 0.07, "PBE0-D3(BJ)": 0.43, "r²SCAN-D4": 0.48, "B2GP-PLYP-D3(BJ)": 0.26, "CCSD(T)": 0.21}, {"member": "e⁻ + SiCpF2 → SiF2 + Cp⁻ (X = F)", "ωB97M-V": -0.96, "PBE0-D3(BJ)": -0.56, "r²SCAN-D4": -0.49, "B2GP-PLYP-D3(BJ)": -0.74, "CCSD(T)": -0.79}, {"member": "e⁻ + SiCpCl2 → SiCl2 + Cp⁻ (X = Cl)", "ωB97M-V": -0.68, "PBE0-D3(BJ)": -0.32, "r²SCAN-D4": -0.29, "B2GP-PLYP-D3(BJ)": -0.46, "CCSD(T)": -0.51}], "agreement": {"margin": 0.05, "all methods": {"on_each_member's_sign": {"agree": 4, "disagree": 0}, "on_each_pair's_order": {"agree": 5, "disagree": 0, "too_close_to_tell": 1}}, "PBE0-D3(BJ) against ωB97M-V": {"on_each_member's_sign": {"agree": 4, "disagree": 0}, "on_each_pair's_order": {"agree": 5, "disagree": 0, "too_close_to_tell": 1}, "mean_difference": 0.372, "mean_absolute_difference_as_percent_of_the_mean_size": 81.9, "mean_absolute_difference_in_changes_between_members_as_percent_of_their_mean_size": 3.3}, "r²SCAN-D4 against ωB97M-V": {"on_each_member's_sign": {"agree": 4, "disagree": 0}, "on_each_pair's_order": {"agree": 5, "disagree": 0, "too_close_to_tell": 1}, "mean_difference": 0.43, "mean_absolute_difference_as_percent_of_the_mean_size": 94.5, "mean_absolute_difference_in_changes_between_members_as_percent_of_their_mean_size": 7.1}, "B2GP-PLYP-D3(BJ) against ωB97M-V": {"on_each_member's_sign": {"agree": 4, "disagree": 0}, "on_each_pair's_order": {"agree": 5, "disagree": 0, "too_close_to_tell": 1}, "mean_difference": 0.203, "mean_absolute_difference_as_percent_of_the_mean_size": 44.5, "mean_absolute_difference_in_changes_between_members_as_percent_of_their_mean_size": 3.8}, "CCSD(T) against ωB97M-V": {"on_each_member's_sign": {"agree": 4, "disagree": 0}, "on_each_pair's_order": {"agree": 5, "disagree": 0, "too_close_to_tell": 1}, "mean_difference": 0.15, "mean_absolute_difference_as_percent_of_the_mean_size": 33.0, "mean_absolute_difference_in_changes_between_members_as_percent_of_their_mean_size": 4.5}}}, {"quantity": "the threshold at 0 K of dissociative ionisation, in eV", "methods_and_checks": ["A threshold is the least energy that an electron has to bring for the parts at rest, with no barrier or resonance calculated, and a negative one means that the step gives out energy. Single points in PySCF, in a triple-zeta basis with diffuse functions (quadruple zeta for CCSD(T)), on ωB97X-D3(BJ) structures, with a shared spin–orbit shift and, unless the value is vertical, zero-point energy. A member may never have been made. Each ion has the lowest form that any start reached. Other isomers weren't searched for, and may lie lower. The check that follows covers only the members that are marked as within it. On 16 measured thresholds of dissociative ionisation (of halomethanes, three hydrides and three carbonyls), ωB97M-V is off by a mean of 0.25 eV (2.1%), which passes the limit of 3% that was set beforehand, as do its trends."], "members": [{"member": "e⁻ + SiCpH2 → SiH2⁺ + Cp + 2 e⁻ (X = H)", "ωB97M-V": 10.94, "PBE0-D3(BJ)": 11.15, "r²SCAN-D4": 11.12, "B2GP-PLYP-D3(BJ)": 11.03, "CCSD(T)": 11.15}, {"member": "e⁻ + SiCpMe2 → SiMe2⁺ + Cp + 2 e⁻ (X = Me)", "ωB97M-V": 9.6, "PBE0-D3(BJ)": 9.72, "r²SCAN-D4": 9.65, "B2GP-PLYP-D3(BJ)": 9.74, "CCSD(T)": 9.87}, {"member": "e⁻ + SiCpF2 → SiF2⁺ + Cp + 2 e⁻ (X = F)", "ωB97M-V": 11.61, "PBE0-D3(BJ)": 11.78, "r²SCAN-D4": 11.64, "B2GP-PLYP-D3(BJ)": 11.73, "CCSD(T)": 11.79}, {"member": "e⁻ + SiCpCl2 → SiCl2⁺ + Cp + 2 e⁻ (X = Cl)", "ωB97M-V": 10.73, "PBE0-D3(BJ)": 10.87, "r²SCAN-D4": 10.73, "B2GP-PLYP-D3(BJ)": 10.87, "CCSD(T)": 10.92}], "agreement": {"margin": 0.05, "all methods": {"on_each_member's_sign": {"agree": 4, "disagree": 0}, "on_each_pair's_order": {"agree": 6, "disagree": 0}}, "PBE0-D3(BJ) against ωB97M-V": {"on_each_member's_sign": {"agree": 4, "disagree": 0}, "on_each_pair's_order": {"agree": 6, "disagree": 0}, "mean_difference": 0.16, "mean_absolute_difference_as_percent_of_the_mean_size": 1.5, "mean_absolute_difference_in_changes_between_members_as_percent_of_their_mean_size": 4.8}, "r²SCAN-D4 against ωB97M-V": {"on_each_member's_sign": {"agree": 4, "disagree": 0}, "on_each_pair's_order": {"agree": 6, "disagree": 0}, "mean_difference": 0.065, "mean_absolute_difference_as_percent_of_the_mean_size": 0.6, "mean_absolute_difference_in_changes_between_members_as_percent_of_their_mean_size": 9.0}, "B2GP-PLYP-D3(BJ) against ωB97M-V": {"on_each_member's_sign": {"agree": 4, "disagree": 0}, "on_each_pair's_order": {"agree": 6, "disagree": 0}, "mean_difference": 0.123, "mean_absolute_difference_as_percent_of_the_mean_size": 1.1, "mean_absolute_difference_in_changes_between_members_as_percent_of_their_mean_size": 2.7}, "CCSD(T) against ωB97M-V": {"on_each_member's_sign": {"agree": 4, "disagree": 0}, "on_each_pair's_order": {"agree": 6, "disagree": 0}, "mean_difference": 0.212, "mean_absolute_difference_as_percent_of_the_mean_size": 2.0, "mean_absolute_difference_in_changes_between_members_as_percent_of_their_mean_size": 4.6}}}, {"quantity": "the threshold at 0 K of dissociative attachment, with the electron on what remains, in eV", "methods_and_checks": ["A threshold is the least energy that an electron has to bring for the parts at rest, with no barrier or resonance calculated, and a negative one means that the step gives out energy. Single points in PySCF, in a triple-zeta basis with diffuse functions (quadruple zeta for CCSD(T)), on ωB97X-D3(BJ) structures, with a shared spin–orbit shift and, unless the value is vertical, zero-point energy. A member may never have been made. Each ion has the lowest form that any start reached. Other isomers weren't searched for, and may lie lower. Thresholds of attachment aren't checked against measurements."], "members": [{"member": "e⁻ + SiCpH2 → SiH2⁻ + Cp (X = H)", "ωB97M-V": 0.92, "PBE0-D3(BJ)": 0.98, "r²SCAN-D4": 0.87, "B2GP-PLYP-D3(BJ)": 1.1, "CCSD(T)": 0.98}, {"member": "e⁻ + SiCpMe2 → SiMe2⁻ + Cp (X = Me)", "ωB97M-V": 1.53, "PBE0-D3(BJ)": 1.61, "r²SCAN-D4": 1.51, "B2GP-PLYP-D3(BJ)": 1.69, "CCSD(T)": 1.58}, {"member": "e⁻ + SiCpF2 → SiF2⁻ + Cp (X = F)", "ωB97M-V": 0.62, "PBE0-D3(BJ)": 0.71, "r²SCAN-D4": 0.7, "B2GP-PLYP-D3(BJ)": 0.83, "CCSD(T)": 0.77}, {"member": "e⁻ + SiCpCl2 → SiCl2⁻ + Cp (X = Cl)", "ωB97M-V": 0.03, "PBE0-D3(BJ)": 0.11, "r²SCAN-D4": 0.05, "B2GP-PLYP-D3(BJ)": 0.21, "CCSD(T)": 0.14}], "agreement": {"margin": 0.05, "all methods": {"on_each_member's_sign": {"agree": 3, "disagree": 0, "too_close_to_tell": 1}, "on_each_pair's_order": {"agree": 6, "disagree": 0}}, "PBE0-D3(BJ) against ωB97M-V": {"on_each_member's_sign": {"agree": 3, "disagree": 0, "too_close_to_tell": 1}, "on_each_pair's_order": {"agree": 6, "disagree": 0}, "mean_difference": 0.0775, "mean_absolute_difference_as_percent_of_the_mean_size": 10.0, "mean_absolute_difference_in_changes_between_members_as_percent_of_their_mean_size": 1.9}, "r²SCAN-D4 against ωB97M-V": {"on_each_member's_sign": {"agree": 3, "disagree": 0, "too_close_to_tell": 1}, "on_each_pair's_order": {"agree": 6, "disagree": 0}, "mean_difference": 0.0075, "mean_absolute_difference_as_percent_of_the_mean_size": 5.5, "mean_absolute_difference_in_changes_between_members_as_percent_of_their_mean_size": 9.0}, "B2GP-PLYP-D3(BJ) against ωB97M-V": {"on_each_member's_sign": {"agree": 3, "disagree": 0, "too_close_to_tell": 1}, "on_each_pair's_order": {"agree": 6, "disagree": 0}, "mean_difference": 0.182, "mean_absolute_difference_as_percent_of_the_mean_size": 23.5, "mean_absolute_difference_in_changes_between_members_as_percent_of_their_mean_size": 3.1}, "CCSD(T) against ωB97M-V": {"on_each_member's_sign": {"agree": 3, "disagree": 0, "too_close_to_tell": 1}, "on_each_pair's_order": {"agree": 6, "disagree": 0}, "mean_difference": 0.0925, "mean_absolute_difference_as_percent_of_the_mean_size": 11.9, "mean_absolute_difference_in_changes_between_members_as_percent_of_their_mean_size": 7.3}}}]}